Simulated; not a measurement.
{"formula": "MoO(PO4)", "space_group": "P4/n", "property": "electric field gradients and quadrupole couplings", "method": {"name": "r²SCAN+U+rVV10 (U = 2.7 eV on Mo)", "program": "dft", "known_error": "In our tests on 74 crystals, none a known magnet or with a U, 83 quadrupole couplings lay typically 10% from the measured ones, but small ones can be far off, and in four salts with nearly degenerate d orbitals Fe's Mössbauer splittings were mostly 1.6 to 3 times too large."}, "notes": ["The gradients are for atoms at rest. Vzz is the tensor's principal value of largest size. A coupling is the size of eQVzz/h, for the isotope's tabulated quadrupole moment Q (Stone, IAEA, INDC(NDS)-0833, 2021). A site's number counts its element's sites in the structure's order.", "The gradients are those of the magnetic state, whose order, uneven filling of the orbitals or slight distortion can give a site a gradient or an asymmetry that the structure's symmetry forbids. Where it makes a site's atoms differ, the largest is given. An NQR line leaves out the hyperfine field of that order, which would split it.", "The remaining notes are on the crystal's structure and ground state.", "r²SCAN+U+rVV10 can choose the wrong magnetic order, or give one to a crystal that really has none.", "A U can give moments to a compound with one d electron that really has none, as it does the metal SrVO₃, and VO₂, whose ions really pair."], "caution": "The crystal's structure or ground state is in some doubt; see the notes after the results.", "values": {"sites": {"Mo": {"Vzz_1e21_V_per_m2": 20.4, "asymmetry": 0.0, "isotope": "95Mo", "quadrupole_coupling_size_MHz": 10.8, "highest_NQR_line_MHz": 3.25}, "P": {"Vzz_1e21_V_per_m2": 0.8, "asymmetry": 0.0}, "O1": {"Vzz_1e21_V_per_m2": 0.64, "asymmetry": 0.0, "Vzz_axis": "along c (towards a neighbouring Mo)", "isotope": "17O", "quadrupole_coupling_size_MHz": 0.399, "highest_NQR_line_MHz": 0.12}, "O2": {"Vzz_1e21_V_per_m2": 10.7, "asymmetry": 0.34, "Vzz_axis": "at 13° to its shortest bond (to P)", "isotope": "17O", "quadrupole_coupling_size_MHz": 6.65, "highest_NQR_line_MHz": 1.95}}}, "structure": {"origin_choice": 2, "cell": {"a": 6.181, "c": 4.16}, "sites": [["Mo", "2c", 0.25, 0.25, 0.3081], ["P", "2a", 0.25, 0.75, 0], ["O", "2c", 0.25, 0.25, 0.713], ["O", "8g", 0.0578, 0.6863, 0.7879]], "relaxed_in": "r²SCAN+U+rVV10 (U = 2.7 eV on Mo)", "starting_structure": "a calculated one from the Materials Project"}, "ground_state": {"method": "r²SCAN+U+rVV10", "program": "dft", "energy_above_hull_meV_per_atom": 0, "magnetic_order": "ferromagnetic", "kind_of_order_is_decided_in_this_method": false}, "notes_on_the_results": {"notes": ["By Löwdin's projections, O1's p orbital along the axis of Vzz holds 1.53 electrons, and the two across it 1.56 each on average; O2's p orbital along the axis of Vzz holds 1.52 electrons, and the two across it 1.77 each on average. These counts move charge from anions to cations, so they compare only between sites with like neighbours, and to about 0.03 electron. They can explain a change of tens of percent in a gradient, but no smaller one.", "The remaining notes are on the crystal's structure and ground state.", "One compound that might be among its lowest competing phases, Mo₂O(PO₄)(P₂O₇) (from the Materials Project, space group Pbcm, with 68 atoms in its primitive cell), went uncalculated, so the energy above the hull may be too low.", "The magnetic order is undecided, since the lowest states are too close to rank with confidence.", "The gap depends on the order: in r²SCAN+U+rVV10 and on the same k-points, another state, with opposed spins and no net moment, has a gap that is 0.25 eV wider.", "The electrons with a U may settle in several states, and this is the lowest that a search found in this cell.", "The gap in r²SCAN+U+rVV10 may be too narrow, but a U on Mo or W can also open a gap in a crystal that is really a metal."]}, "run_times": {"this_property": ["r²SCAN+U+rVV10 single point with electric field gradients (14 atoms, 512 k-points, spin-polarised): 16 s on 16 vCPUs (AMD EPYC).", "r²SCAN+U+rVV10 single point (14 atoms, 512 k-points, spin-polarised): 12 s on 16 vCPUs (AMD EPYC).", "Together these used 7.5 vCPU-minutes."]}}